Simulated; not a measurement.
{"series": "A molecule breaks one of a surface atom's bonds (the etchant: HCl; the proton's relay: none; the surface: amorphous Si₂N₂O with 1.7 NH₂, 3.4 OH and 3.4 NH per nm²; the site: 2; the bond: to *N (a back bond); the atom's bonds to the solid: 3)", "what_changes": "the atom's end groups", "about": "These values are gathered from the members' own records, and the series may have further members that aren't given here. A pair of members is compared in the methods that have both. The methods disagree on it if two put it in opposite orders, each by more than any stated margin, and it's otherwise too close to tell if one is within that margin. Signs are counted likewise. A percentage is null where the mean size is within the margin. Agreement between methods doesn't show that they're right.", "quantities": [{"quantity": "the adsorption energy, in eV", "methods_and_checks": ["Plane-wave PAW DFT on slabs in VASP 6.6.1, with no zero-point terms. A learned potential proposed the structures, r²SCAN+rVV10 converged them, and any other method is a single point on those. Where 17 saddles from the same search were set against experiments, mostly for small molecules on silicon and metals, r²SCAN+rVV10's energy from the gas was off by 0.38 eV on average (70% of their mean size), and too low in 16. Against seven measured activation energies of eliminations from silanes, halodisilanes and germanes in the gas, r²SCAN+rVV10 with zero-point terms was off by 0.18 eV on average (8%), and missed our mark on the changes between like reactions (0.28 eV off, or about 100% of their mean size). On those molecules ωB97M-V (7%) and CCSD(T) (5%) met our marks. The highest step of one atom's removal didn't predict the measured activation energies of eight whole etches of Si and SiO₂, and missed our mark. Three of those, all by halogens or their atoms, had a stage for which no path to a stable product was found, and the other five were off by 0.8 eV on average (about 80%). These checks, and any counts of repeated searches, are from calculations in our DFT code, another code. The quickest 26 of 28 steps that were searched afresh in both codes had the same sort of outcome, though in one a search found only a part of the path. Their r²SCAN+rVV10 barriers and other energies differed by a mean 0.018 eV (under 2%), and by at most 0.05 eV but for two reaction energies (0.13 and 0.28 eV), whose searches probably found different products. The other 2 weren't compared. RPBE has no dispersion term, so can put a state that dispersion binds, as it does a large adsorbed molecule, far too high. The methods' agreement is therefore also counted without it."], "members": [{"note": "Its own record lists a doubt. In its adsorbed complex a proton is shared or has passed to a base.", "HSE06-D3(BJ)": -0.84, "rev-vdW-DF2": -0.79, "RPBE": -0.32}, {"note": "Its own record lists a doubt. The bond may stay as a dative one, so this is an addition across it. In its adsorbed complex a proton is shared or has passed to a base.", "r²SCAN+rVV10": -0.72, "HSE06-D3(BJ)": -0.72, "rev-vdW-DF2": -0.7, "RPBE": -0.32}]}]}